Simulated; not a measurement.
{"formula": "Cu2ZnGeSe2S2", "space_group": "Pmn2_1", "property": "point defect", "of": {"defect": "S vacancy", "site": ["S", "2a", 0, 0.3431, 0.1126]}, "method": {"name": "r²SCAN supercell at one k-point, searched from several starting structures in PBEsol, corrected for its size, and set against HSE06's band edges", "program": "VASP 6.6.1, with our DFT code for the band edges and the permittivity, and pydefect 0.10.1 for the correction", "known_error": "Seven anion vacancies' levels were 0.6 eV from measured ones on average; formation energies were 0.5 eV off for Schottky and Frenkel pairs, nearly all in halides, and a like calculation of neutral oxygen vacancies was 0.8 eV off."}, "notes": ["The remaining notes are on the crystal's structure and ground state.", "r²SCAN puts Cu's and Ag's filled d levels too high, so such a compound's gap is typically 0.6 to 1.1 eV too narrow, and can close."], "caution": "Some of these results are doubtful; see the notes after them.", "structure": {"cell": {"a": 7.672, "b": 6.646, "c": 6.309}, "sites": [["Cu", "4b", 0.249, 0.1895, 0], ["Zn", "2a", 0, 0.3541, 0.485], ["Ge", "2a", 0, 0.6616, 0.9889], ["Se", "4b", 0.2479, 0.8385, 0.1195], ["S", "2a", 0, 0.3431, 0.1126], ["S", "2a", 0, 0.6768, 0.6288]], "relaxed_in": "r²SCAN", "starting_structure": "a calculated one from the Materials Project"}, "values": {"host_band_gap_eV": 1.45, "stable_charges": [0], "further_charges_may_be_stable": true, "transition_levels": [], "formation_energy_with_fermi_level_at_valence_band_top_eV": {"0": 1.69}, "formation_energy_with_fermi_level_in_mid_gap_eV": 1.69, "growth_for_these_energies": {"favours_the_defect": "most", "chemical_potentials_from_elements_at_0_K_eV": {"S": -0.72}, "in_equilibrium_with": ["the phases into which the crystal would decompose, in its place", "elemental Ge", "solid GeSe₂ from the Materials Project", "solid ZnS from the Materials Project", "solid Cu₅Ge₂Se₇ (structure by analogy)", "solid Cu₂ZnGeS₄ from our own calculations"]}}, "ground_state": {"method": "r²SCAN", "program": "our DFT code", "energy_above_hull_meV_per_atom": 7, "magnetic_order": "none"}, "notes_on_the_results": {"notes": ["Charges from +2 to 0 were calculated, in a supercell of 64 atoms whose images lie 12.0 Å apart. There, at one mean-value k-point, away from Γ, VASP relaxed seven defect structures with PBEsol, and then, with r²SCAN, the best at each charge that the defect held. A relaxation stops, often at its first step in the second functional, once it is predicted to gain under 4 meV more in the first or 8 meV in the second, and that gain is counted. One that runs out of steps may have up to 50 meV left. The size correction (after Kumagai and Oba) uses a static permittivity of 10.4 to 11.2 by axis. Of two sites it is on the one that is lowest at a charge of +2, by 0.05 eV in PBEsol. Its other charges were started only there, and on another site its levels may differ.", "Aligned by the mean electrostatic potential, HSE06's valence-band top lies 0.63 eV below r²SCAN's, and its conduction-band bottom 0.19 eV above r²SCAN's, whose gap is 0.64 eV with the supercell's settings. Unless it is said below, a deep level stays put while those edges move, so its depth changes by that edge's shift.", "The defect is neutral at every Fermi level, with no level in the gap.", "At a charge of 0, its nearest Ge (at first 2.26 Å away) moves about 0.5 Å inwards, its 2 nearest Cu (at first 2.28 Å away) move about 0.5 Å outwards, and its nearest Zn (at first 2.35 Å away) moves about 0.5 Å outwards.", "These energies put the crystal 7 meV per atom above its competing phases of other formulas, which is within the functional's error, so it is taken as level with them, which narrows the chemical potentials' range or fixes them.", "No run was made at a negative charge, since the search stops where PBEsol shows no level of the defect's own for more electrons, so such a state isn't ruled out.", "The remaining notes are on the crystal's structure and ground state.", "Learned potentials relaxed some other structures of this formula and put them higher, and DFT didn't calculate them, so one may still be lower."]}, "run_times": {"this_property": ["Our DFT code, r²SCAN single point (16 atoms, 36 k-points): 24 s on 4 vCPUs (Intel Xeon Platinum 8488C).", "Our DFT code, HSE06 single point (16 atoms, 54 k-points): 2.1 min on 16 vCPUs (Intel Xeon).", "Our DFT code, r²SCAN single point with band energies (16 atoms, 64 k-points, bands at 4 k-points): 47 s on 4 vCPUs (Intel Xeon Platinum 8259CL).", "Our DFT code, r²SCAN DFPT Γ-point phonons, permittivity and Born charges with their ground state (16 atoms, 120 k-points, further k-points of its own for the field's response): 3.0 min on 16 vCPUs (AMD EPYC).", "pydefect, finite-size charge corrections, 4 runs: 2 to 3 s each on 4 vCPUs, summing to 9 s.", "Its runs, timed or not, include those on the perfect crystal, and any on an element, but not those behind its hull of competing phases."]}}